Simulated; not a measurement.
{"formula": "YSe", "space_group": "P-6m2", "property": "a calculation that gave no result", "of": {"calculation": "magnetocrystalline anisotropy", "settings": {"functional": "r2SCAN", "self-consistent": false}}, "method": {"name": "magnetocrystalline anisotropy, for the crystal as relaxed in r²SCAN", "program": "dft"}, "notes": ["The remaining notes are on the crystal's structure and ground state.", "r²SCAN can give a metal moments that are too large, or that the real one lacks, and can choose the wrong order."], "caution": "The crystal's structure or ground state is in some doubt; see the notes after the results.", "structure": {"cell": {"a": 3.864, "c": 3.804}, "sites": [["Y", "1a", 0, 0, 0], ["Se", "1d", "1/3", "2/3", 0.5]], "relaxed_in": "r²SCAN", "starting_structure": "a calculated one from the Alexandria database"}, "ground_state": {"method": "r²SCAN", "program": "dft", "energy_above_hull_meV_per_atom": 40, "magnetic_order": "ferromagnetic"}, "notes_on_the_results": {"notes": ["The anisotropy is not settled, since the spins' response to spin–orbit coupling could not be solved.", "The remaining notes are on the crystal's structure and ground state.", "The crystal lies 40 meV per atom above another structure of this formula, one from OQMD in space group P6_3/mmc.", "Another structure of this formula, a measured one (COD 1538958) in space group Fm-3m, lies 38 meV per atom below the crystal."]}, "run_times": {"this_calculation": ["r²SCAN single point with force-theorem magnetic anisotropy, stopped by an error (2 atoms, 10×10×10 k-mesh, spin-polarised): 12 s on 16 vCPUs (Intel Xeon)."]}}